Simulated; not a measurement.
{"formula": "V3Mn4Fe", "space_group": "P4/mmm", "property": "electric field gradients and quadrupole couplings", "method": {"name": "r²SCAN", "program": "dft", "known_error": "In our tests on 74 crystals, none a known magnet or with a U, 83 quadrupole couplings lay typically 10% from the measured ones, but small ones can be far off, and in four salts with nearly degenerate d orbitals Fe's Mössbauer splittings were mostly 1.6 to 3 times too large."}, "notes": ["The gradients are for atoms at rest. Vzz is the tensor's principal value of largest size. A coupling is the size of eQVzz/h, for the isotope's tabulated quadrupole moment Q (Stone, IAEA, INDC(NDS)-0833, 2021). A site's number counts its element's sites in the structure's order.", "The gradients are those of the magnetic state, whose order, uneven filling of the orbitals or slight distortion can give a site a gradient or an asymmetry that the structure's symmetry forbids. Where it makes a site's atoms differ, the largest is given. An NQR line leaves out the hyperfine field of that order, which would split it.", "The remaining notes are on the crystal's structure and ground state.", "r²SCAN puts the magnetic metals Cr, Fe and Co too low in energy beside many of their compounds, so one that has been made can seem unstable, most of all where that element is among its competing phases.", "r²SCAN can give a metal moments that are too large, or that the real one lacks, and can choose the wrong order.", "r²SCAN's large moments on V made several metals' volumes over 5% too large in our tests."], "caution": "Some of these results are doubtful; see the notes after them.", "values": {"sites": {"V1": {"Vzz_1e21_V_per_m2": -0.04}, "V2": {"Vzz_1e21_V_per_m2": -0.04, "asymmetry": 0.0, "Vzz_axis": "along c", "isotope": "51V", "quadrupole_coupling_size_MHz": 0.051, "highest_NQR_line_MHz": 0.011}, "Mn1": {"Vzz_1e21_V_per_m2": -0.55, "asymmetry": 0.0, "isotope": "55Mn", "quadrupole_coupling_size_MHz": 4.38, "highest_NQR_line_MHz": 1.32}, "Mn2": {"Vzz_1e21_V_per_m2": -0.32, "asymmetry": 0.0, "isotope": "55Mn", "quadrupole_coupling_size_MHz": 2.56, "highest_NQR_line_MHz": 0.768}, "Fe": {"Vzz_1e21_V_per_m2": -0.19, "asymmetry": 0.0}}}, "structure": {"cell": {"a": 2.984, "c": 11.738}, "sites": [["V", "1a", 0, 0, 0], ["V", "2g", 0, 0, 0.254], ["Mn", "2h", 0.5, 0.5, 0.1255], ["Mn", "2h", 0.5, 0.5, 0.3733], ["Fe", "1b", 0, 0, 0.5]], "relaxed_in": "r²SCAN", "starting_structure": "a calculated one from the Alexandria database"}, "ground_state": {"method": "r²SCAN", "program": "dft", "energy_above_hull_meV_per_atom": 60, "magnetic_order": "ferrimagnetic"}, "notes_on_the_results": {"notes": ["At V1, a coarser mesh of k-points changes the gradient by 22%.", "At V2, a coarser mesh of k-points changes the gradient by 18%.", "By Löwdin's projections, V1's d orbitals hold 3.94 electrons, and dxy + dx²−y² − (dxz + dyz)/2 − dz² is 0.00, with z along the axis of Vzz; V2's d orbitals hold 3.95 electrons, and dxy + dx²−y² − (dxz + dyz)/2 − dz² is +0.01, with z along the axis of Vzz. These counts move charge from anions to cations, so they compare only between sites with like neighbours, and to about 0.03 electron. A positive imbalance makes Vzz more positive, but uneven p orbitals, which aren't counted, often outweigh it.", "At Mn1, Mn2 and Fe, a coarser mesh of k-points may change the gradient by up to a quarter, or by 0.04 × 10²¹ V/m² where it is small.", "At V1 the asymmetry comes out as 0.00, with Vzz along c, and 51V's coupling and highest NQR line as 0.045 and 0.01 MHz. Only Vzz is given as a value, and it shows only that the gradient is near zero, since in a metal so small a one may be mostly the k-mesh's noise."]}, "run_times": {"this_property": ["r²SCAN single point with electric field gradients, 2 runs (8 atoms, spin-polarised): 46 s (1,800 k-points) and 93 s (3,610 k-points) on 16 vCPUs (AMD EPYC).", "r²SCAN single point (8 atoms, 864 k-points, spin-polarised): 83 s on 4 vCPUs (AMD EPYC).", "Together these used 43 vCPU-minutes."]}}